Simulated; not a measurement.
{"fragment": "AlH(CH3)2Cl", "formula": "AlC2H7Cl", "face": "NiAl(100)", "about": "Part of a network of reactions for the thermal atomic layer deposition of NiAl on itself. The slab was cut from the crystal at rev-vdW-DF2's lattice (a = 2.881 Å), and is 8.6 Å thick, with its lowest 57% of atoms held and Al outermost. In rev-vdW-DF2 its surface energy is 26% above that of the lowest face that was tried, (110), at chemical potentials midway between those of the film's equilibria with its two neighbouring solids. In rev-vdW-DF2's tests of this slab with Cl, CO and an adatom, a finer k-mesh than the energies' moved an energy of adsorption by up to 0.02 eV (1.4%), a wider cell (where the site was the same) by 0.007 eV (0.4%), and more held layers by 0.03 eV (1.9%), where the percentages are of those energies' mean size.", "method": "Plane-wave PAW DFT. rev-vdW-DF2 made the structures and vibrations, from starts that learned potentials proposed, and r²SCAN+rVV10, optB88-vdW and RPBE are single points on those structures. optB88-vdW is close kin to rev-vdW-DF2, so their agreement shows little, and RPBE has no dispersion, so it binds large fragments too weakly. A star marks what is adsorbed. Each fragment is alone in its cell on a clean face, where a film that grows is crowded and rough. Energies are electronic, with no zero-point energy unless they say so. The slab is Al48Ni36, with its lowest 48 atoms held, in a cell of 1.00 nm² by 27.5 Å, with a dipole correction. Its k-mesh is 2×2 shifted for structures and 3×3 shifted for energies, which are extrapolated from a Gaussian smearing of 0.2 eV. Each energy had a search for lower electronic states. rev-vdW-DF2's also tested for a magnet, and the other methods have spin only where it found one. Free molecules and solids were relaxed in rev-vdW-DF2 too, in cells and meshes of their own, and each method has one cutoff for them and the slab. Atoms count as bonded within 1.22 times the sum of their covalent radii plus 0.1 Å, and hollows of different stacking aren't told apart. Wavenumbers are with the slab held still, so by the reduced mass the stretch of a bond to one of its atoms is too low, by up to about half where that atom is much the lighter.", "search": "The learned potential PET-MAD relaxed 112 starts, which were made by docking it at random sites. It then tried 64 changes to the lowest. Another learned potential relaxed 144 more starts. DFT relaxed 6 of the proposed structures.", "known_errors": ["Against 9 binding energies of H, O and small molecules on Ru, Rh and Ir, derived from measurements, the mean absolute error was 0.33 eV (29% of the mean size) in rev-vdW-DF2, 0.49 (43%) in r²SCAN+rVV10, 0.33 (29%) in optB88-vdW and 0.29 (25%) in RPBE. In rev-vdW-DF2, all of them were too strong. RPBE's error is mostly that of NH₃ and two alkanes, which it binds too weakly or not at all. In rev-vdW-DF2, 7 differences between them of over 0.2 eV (0.61 on average) were 25% off, and 100% had the right sign. So rev-vdW-DF2 missed our pass mark (0.2 eV and 25%, with differences under 50% off and 85% right in sign). Trends between faces are barely tested. No measured case had a halogen, a precursor or a large ligand, or was on Mo or a compound.", "In all 26 whole reactions that were checked against tabulated enthalpies (of metal halides, carbonyls and RuO₄), all four methods put the way from the gaseous precursor to the film too far uphill, by a mean 1.6 to 1.9 eV a molecule (47% to 57% of the mean size). Their spread doesn't show this error, and how it's shared among the steps is unknown.", "A random 75 early fragments were searched again, about three times as hard and from another seed. In rev-vdW-DF2 that found a state over 0.1 eV lower (3% of a mean formation energy) in 6 of them, by at most 0.8 eV. The larger ones among them had had about 50 to 65 starts on PET-MAD, where later ones have 112."], "first_starts_that_became_something_else_on_PET-MAD": {"AlH(CH3)Cl* + CH3*": 19, "AlH(CH3)2* + Cl*": 7, "Al(CH3)* + CH3* + Cl* + H*": 5, "Al(CH3)2Cl* + H*": 3, "others": 3}, "formation_energy_eV": {"reaction": "Al(solid) + 2 CH4(g) + HCl(g) → AlH(CH3)2Cl* + H2(g)", "rev-vdW-DF2": -2.26, "r²SCAN+rVV10": -2.4, "optB88-vdW": -2.52, "RPBE": -1.09, "range": "1.43 eV, 69% of their mean size (0.26 eV without RPBE)", "signs": "agree"}, "in_rev-vdW-DF2": {"bonded": "Al to 3 Al; C to 1 Al; Cl to 1 Al; H to 1 Al", "bonds_to_the_slab_Å": {"Al1–Al(s)": [2.68, 3.07, 3.1], "C2–Al(s)": [2.04], "Cl10–Al(s)": [2.31], "H11–Al(s)": [1.73]}, "own_bonds_Å": {"Al1–C6": 1.97, "Al1–Cl10": 2.41, "Al1–H11": 1.86}, "bader_charge_e": -1.77, "bader_charges_e": {"Al1": 1.4, "C2": -0.77, "C6": -0.69, "Cl10": -0.9}, "work_function_eV": {"clean": 4.22, "with_it": 4.28}, "largest_move_of_a_slab_atom_Å": 0.16, "poses_and_their_eV_above_it_on_the_structures_mesh": [["Al to 3 Al; C to 1 Al; Cl to 1 Al; H to 1 Al", 0.0], ["Al to 4 Al and 1 Ni; C to 1 Al; Cl to 1 Al; H to 1 Al", 0.07], ["Cl to 1 Al; H to 1 Al", 0.12]], "structure_Å": "Al1 0.00 0.00 2.26; C2 -2.51 -0.91 2.13; H3 -1.90 -1.57 2.76; H4 -2.68 0.04 2.66; H5 -3.50 -1.40 2.08; C6 -0.20 0.04 4.22; H7 0.04 -0.94 4.66; H8 0.50 0.77 4.64; H9 -1.22 0.31 4.54; Cl10 2.41 0.10 2.23; H11 0.26 -1.76 1.71; Al(s) -0.40 1.59 0.14; Al(s) 2.05 0.05 -0.05; Al(s) -2.09 -0.74 0.14; Al(s) 0.39 -2.33 0.08"}, "doubts": ["Some of these results are doubtful; see the notes after them."], "notes_on_the_results": {"doubts": ["In DFT 1 of its 6 starts didn't stay whole, and the lowest of those became AlH(CH3)Cl* + CH3*, so this minimum may be a high and short-lived one, whose energy is no guide to how strongly the face binds it."]}, "run_times": ["a search for a fragment's poses with the learned potential PET-MAD (95 atoms): 903 s on 16 vCPUs (Intel Xeon).", "relaxations with a learned potential, and not DFT (95 atoms): 31 s on one shared H100.", "rev-vdW-DF2 relaxation of a slab, 7 runs (84 to 95 atoms): 53 to 286 s each on 16 vCPUs (AMD EPYC, Intel Xeon).", "rev-vdW-DF2 single point on a slab, with a search for lower electronic states, 4 runs (84 to 95 atoms): 37 to 359 s each on 16 vCPUs (AMD EPYC, Intel Xeon).", "r²SCAN+rVV10 single point on a slab, with a search for lower electronic states, 2 runs (84 to 95 atoms): 130 to 172 s each on 16 vCPUs (AMD EPYC).", "optB88-vdW single point on a slab, with a search for lower electronic states, 2 runs (84 to 95 atoms): 60 to 73 s each on 16 vCPUs (AMD EPYC, Intel Xeon).", "RPBE single point on a slab, with a search for lower electronic states, 2 runs (84 to 95 atoms): 40 to 44 s each on 16 vCPUs (AMD EPYC, Intel Xeon).", "rev-vdW-DF2 force constants of an adsorbate by finite differences in the DFT code, 2 runs (95 atoms): 364 to 1,062 s each on 16 vCPUs (AMD EPYC, Intel Xeon)."]}